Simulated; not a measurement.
{"formula": "La2PtCuAu", "space_group": "P2_1/m", "property": "relaxed structure and formation energy", "method": {"name": "r²SCAN", "program": "dft", "known_error": "On alloys and other crystals with few anions or none in our tests, it missed measured formation enthalpies by 0.05 eV per atom and volumes by 1.5% on average. Its competing phases and elements may have used any of our builds. Put on one zero, their energies agreed within 0.13 meV per atom in nine of ten, but about one magnetic run in fifty ended in another state."}, "notes": ["A learned potential took the relaxation's first steps, and DFT finished it. No distortion of lower symmetry was looked for, except any that an order of spins or orbitals brings, so the crystal may be unstable against one.", "The values with spin–orbit coupling rest on a further run, with no atom moved. All the others leave it out.", "The hull is built from a list of measured and predicted phases of these elements, in the same method. Most of those were relaxed by a learned potential and then loosely by DFT, which in a few left the potential's cell as it was.", "In our tests the cohesive energies of 22 transition metals missed by 0.4 eV per atom on average, and a compound carries its elements' errors in proportion.", "The states at the Fermi level are averaged over about 0.1 eV.", "A label such as La1 counts that element's sites, in the structure's order.", "The formation energy is relative to double hcp La, fcc Pt, fcc Cu and fcc Au.", "Our list of phases has no other structure of this formula, so none was compared."], "structure": {"cell": {"a": 7.515, "b": 4.483, "c": 7.42, "beta": 108.15}, "sites": [["La", "2e", 0.0575, 0.25, 0.2057], ["La", "2e", 0.6398, 0.25, 0.3505], ["Pt", "2e", 0.091, 0.25, 0.6214], ["Cu", "2e", 0.3411, 0.25, 0.952], ["Au", "2e", 0.6576, 0.25, 0.8357]], "relaxed_in": "r²SCAN", "before_relaxation": {"source": "a calculated one from the Alexandria database", "space_group": "P2_1/m", "cell": {"a": 7.502, "b": 4.514, "c": 7.538, "beta": 108.92}, "sites": [["La", "2e", 0.0526, 0.25, 0.2056], ["La", "2e", 0.6392, 0.25, 0.3539], ["Pt", "2e", 0.0896, 0.25, 0.6186], ["Cu", "2e", 0.3417, 0.25, 0.9524], ["Au", "2e", 0.6605, 0.25, 0.8302]]}}, "values": {"formation_energy_eV_per_atom": -0.786, "energy_above_hull_meV_per_atom": 87, "cohesive_energy_eV_per_atom": 4.96, "band_gap_eV": 0.0, "states_at_fermi_level_per_eV_per_atom": 0.64, "unenhanced_sommerfeld_coefficient_mJ_per_K2_per_mol_of_atoms": 1.5, "density_g_per_cm3": 10.25, "volume_Å3_per_atom": 23.76, "magnetic_order": "none", "formation_energy_with_spin_orbit_eV_per_atom": -0.784, "band_gap_with_spin_orbit_eV": 0.0, "states_at_fermi_level_with_spin_orbit_per_eV_per_atom": 0.62, "dimensions_of_bonding": 3, "is_polar": false, "nearest_neighbours_Å": {"Pt–Cu": 2.58, "Cu–Au": 2.74, "La–Pt": 2.97}, "neighbours": {"La1": "3 Pt (2 at 2.97 and 1 at 3.02 Å), 3 Au (2 at 3.18 and 1 at 3.38 Å), 3 Cu (1 at 3.25 and 2 at 3.63 Å) and 3 La (1 at 3.62 and 2 at 3.67 Å)", "La2": "3 Pt (2 at 2.98 and 1 at 3.36 Å), 3 Cu (1 at 3.11 and 2 at 3.21 Å), 3 Au (2 at 3.16 and 1 at 3.56 Å) and 1 La at 3.62 Å", "Pt": "1 Cu at 2.58 Å, 2 Pt at 2.93 Å and 6 La at 2.97 to 3.36 Å", "Cu": "1 Pt at 2.58 Å, 3 Au (2 at 2.74 and 1 at 2.77 Å), 4 La (1 at 3.11, 2 at 3.21 and 1 at 3.25 Å) and 2 Cu at 3.19 Å", "Au": "3 Cu (2 at 2.74 and 1 at 2.77 Å) and 6 La at 3.16 to 3.56 Å"}, "lowest_mixture_of_other_formulas": [{"formula": "La2PtAu", "space_group": "Pmma", "share_of_atoms": 0.554, "formation_energy_eV_per_atom": -1.089, "structure_is_from": "our own calculations"}, {"formula": "LaCu13", "space_group": "Fm-3c", "share_of_atoms": 0.215, "formation_energy_eV_per_atom": -0.077, "structure_is_from": "the Materials Project"}, {"formula": "LaPt", "space_group": "Cmcm", "share_of_atoms": 0.123, "formation_energy_eV_per_atom": -1.273, "structure_is_from": "the Materials Project"}, {"formula": "La3Au4", "space_group": "R-3", "share_of_atoms": 0.108, "formation_energy_eV_per_atom": -0.904, "structure_is_by_analogy": true}], "energy_above_that_mixture_meV_per_atom": 87}, "notes_on_the_results": {"notes": ["No lower state came from starting with parallel or opposed spins."]}, "run_times": {"relaxation_and_ground_state": ["The learned potential PET-MAD, first guess at the structure, which DFT may not use (10 atoms): 29 s on 4 vCPUs (AMD EPYC).", "r²SCAN single point, 2 runs (10 atoms): 19 s (128 k-points, light settings) and 24 s (36 k-points, spin-polarised) on 4 vCPUs (Intel Xeon).", "r²SCAN single point, 9 runs: from 7 s (10 atoms, 128 k-points, spin-polarised, light settings) to 39 s (20 atoms, 64 k-points, spin-polarised, light settings) on 16 vCPUs, summing to 2.8 min.", "r²SCAN relaxation (10 atoms, 150 k-points, 6 steps): 34 s on 16 vCPUs (Intel Xeon).", "r²SCAN single point with band energies (10 atoms, 210 k-points, bands at 274 k-points): 35 s on 16 vCPUs (Intel Xeon).", "r²SCAN single point with density of states (10 atoms, 80 k-points, 640-point k-mesh for the density of states): 10 s on 16 vCPUs (AMD EPYC).", "r²SCAN+SOC single point with density of states (10 atoms, 80 k-points, 640-point k-mesh for the density of states): 55 s on 16 vCPUs (AMD EPYC).", "Together these used 85 vCPU-minutes."]}}